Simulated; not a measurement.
{"formula": "CaMg2", "space_group": "P6_3/mmc", "property": "relaxed structure and ground state", "method": {"name": "vdW-DF-cx", "program": "VASP 6.6.1", "in_general": "The crystal is relaxed with density functional theory in VASP, a plane-wave PAW code, using vdW-DF-cx, a nonlocal van der Waals functional, with spin. DFT starts from a learned potential's guess (PET-MAD or PET-OMat) where that lies near the starting structure, and from the starting structure too where the guess goes far. A few collinear magnetic orders are tried wherever a moment survives, and the relaxation keeps the starting symmetry unless such an order lowers it. All this is at 0 K, for perfectly ordered crystals, without zero-point energy, spin–orbit coupling or a Hubbard U. VASP gives the energies, forces and stresses, and our own optimiser moves the atoms and the cell, with the stress corrected for the finite cutoff."}, "values": {"volume_Å3_per_atom": 27.98, "density_g_per_cm3": 1.75, "formation_energy_eV_per_atom": -0.134, "band_gap_eV": 0.0, "magnetic_order": "none"}, "structure": {"cell": {"a": 6.226, "c": 10.002}, "sites": [["Ca", "4f", "1/3", "2/3", 0.062], ["Mg", "2a", 0, 0, 0], ["Mg", "6h", 0.831, 0.662, 0.25]], "relaxed_in": "vdW-DF-cx", "starting_structure": "a measured one from the Crystallography Open Database", "before_relaxation": {"space_group": "P6_3/mmc", "cell": {"a": 6.261, "c": 10.157}, "sites": [["Ca", "4f", "1/3", "2/3", 0.0619], ["Mg", "2a", 0, 0, 0], ["Mg", "6h", 0.8313, 0.6626, 0.25]]}}, "measured": ["Measured at an unlisted temperature: a = 6.261 Å and c = 10.157 Å (Amerioun et al., Inorganic Chemistry, 2003; COD 4313238). The relaxed volume is 2.6% smaller. In the measured cell, the relaxed fractional coordinates put every atom within 0.01 Å of its measured place."], "notes_on_the_results": {"notes": ["Relaxed CaMg₂: space group P6_3/mmc, 12 atoms in the primitive cell, 27.98 Å³ per atom, 1.75 g/cm³", "Neighbours: Ca has 12 Mg (3 at 3.59, 6 at 3.64 and 3 at 3.65 Å) and 4 Ca (1 at 3.76 and 3 at 3.80 Å). Mg1 has 6 Mg at 3.09 Å and 6 Ca at 3.65 Å [icosahedron]. Mg2 has 6 Mg (2 at 3.07, 2 at 3.09 and 2 at 3.16 Å) and 6 Ca (2 at 3.59 and 4 at 3.64 Å) [icosahedron].", "Formation energy: −0.134 eV per atom, from fcc Ca (space group Fm-3m) and hcp Mg (space group P6_3/mmc).", "Magnetism: no moments survive from a start with parallel spins.", "Band gap (vdW-DF-cx): none, so it is a metal. The density of states at the Fermi level, averaged over about 0.1 eV, is 0.58 per eV per atom."]}, "run_times": {"this_calculation": ["VASP, vdW-DF-cx single point, 2 runs (12 atoms): 81 s (18 k-points, spin-polarised, light settings) and 2.2 min (196 k-points) on 16 vCPUs (Intel Xeon).", "The learned potential PET-OMat, finite-difference Hessian to precondition DFT's relaxation, 2 runs (12 atoms): 9 to 10 s each on 4 vCPUs (AMD EPYC).", "VASP, vdW-DF-cx relaxation, 2 runs (12 atoms, 4 steps): 3.5 min (75 k-points) and 4.2 min (196 k-points) on 16 vCPUs (AMD EPYC).", "VASP, vdW-DF-cx single point with band energies (12 atoms, 196 k-points, bands at 60 k-points): 6.2 min on 16 vCPUs (AMD EPYC).", "Together these used 4.7 vCPU-hours."]}}